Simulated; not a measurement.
{"formula": "WMn2P12", "space_group": "C2/c", "property": "electric field gradients and quadrupole couplings", "method": {"name": "r²SCAN", "program": "dft", "known_error": "In our tests on 74 crystals, 83 quadrupole couplings of various elements lay typically 10% from the measured ones, and within 25% four times in five, though small ones can be far off."}, "notes": ["The gradients are for atoms at rest. Vzz is the tensor's principal value of largest size. A coupling is the size of eQVzz/h, for the isotope's tabulated quadrupole moment Q (Stone, IAEA, INDC(NDS)-0833, 2021). A site's number counts its element's sites in the structure's order.", "Spin–orbit coupling is left out, which can move the gradients at and beside W. In our tests it moved some heavy elements' by next to nothing, and Bi's in Bi₂Se₃ by over half.", "We haven't compared a gradient at W with measurement, so the known error doesn't cover it."], "caution": "Some of these results are doubtful; see the notes after them.", "structure": {"cell": {"a": 15.976, "b": 5.715, "c": 10.56, "beta": 115.95}, "sites": [["W", "4e", 0, 0.1957, 0.25], ["Mn", "8f", 0.1805, 0.3091, 0.0457], ["P", "8f", 0.0332, 0.4557, 0.9261], ["P", "8f", 0.0617, 0.1403, 0.6669], ["P", "8f", 0.1162, 0.0525, 0.5037], ["P", "8f", 0.1528, 0.3248, 0.241], ["P", "8f", 0.1783, 0.3239, 0.8366], ["P", "8f", 0.2271, 0.3233, 0.5752]], "relaxed_in": "r²SCAN", "starting_structure": "a calculated one from the Materials Project"}, "values": {"sites": {"W": {"Vzz_1e21_V_per_m2": -11.8, "asymmetry": 0.13}, "Mn": {"Vzz_1e21_V_per_m2": -5.32, "asymmetry": 0.86, "Vzz_axis": "towards a neighbouring P", "isotope": "55Mn", "quadrupole_coupling_size_MHz": 42.5, "highest_NQR_line_MHz": 11.5}, "P1": {"Vzz_1e21_V_per_m2": -7.72, "asymmetry": 0.59}, "P2": {"Vzz_1e21_V_per_m2": -3.99, "asymmetry": 0.24}, "P3": {"Vzz_1e21_V_per_m2": -8.51, "asymmetry": 0.45}, "P4": {"Vzz_1e21_V_per_m2": -6.52, "asymmetry": 0.67}, "P5": {"Vzz_1e21_V_per_m2": 5.95, "asymmetry": 0.51}, "P6": {"Vzz_1e21_V_per_m2": -6.43, "asymmetry": 0.26}}}, "ground_state": {"method": "r²SCAN", "program": "dft", "energy_above_hull_meV_per_atom": 5, "magnetic_order": "none"}, "notes_on_the_results": {"notes": ["By Löwdin's projections, Mn's d orbitals hold 6.24 electrons, and dxy + dx²−y² − (dxz + dyz)/2 − dz² is −0.25, with z along the axis of Vzz. These counts move charge from anions to cations, so they compare only between sites with like neighbours, and to about 0.03 electron. A positive imbalance makes Vzz more positive, but uneven p orbitals, which aren't counted, often outweigh it.", "Where the asymmetry is near 1, Vzz's sign and axis say little.", "The remaining notes are on the crystal's structure and ground state.", "In r²SCAN, a gap as narrow as this crystal's is often half the real one, or less."]}, "run_times": {"this_property": ["r²SCAN single point with electric field gradients (30 atoms, 108 k-points): 22 s on 16 vCPUs (Intel Xeon).", "r²SCAN single point (30 atoms, 108 k-points): 19 s on 16 vCPUs (AMD EPYC).", "Together these used 11 vCPU-minutes."]}}